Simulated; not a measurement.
{"formula": "Ba5SnS6", "space_group": "C2/m", "property": "band gap", "method": {"name": "HSE06, without phonons or spin–orbit coupling, but for the values that name the coupling", "program": "dft", "known_error": "In our tests on 150 semiconductors to which it gave 1 to 4 eV, HSE06 missed the measured gap by 0.3 eV on average, and was up to about 1 eV too narrow in ionic ones."}, "notes": ["HSE06's band edges were sought on its k-mesh, at points where the ground state's bands lie at or near their edges, and where its own levels pointed to a narrower gap. So a place that symmetry doesn't fix is usually taken from those bands, and is only rough.", "The change that spin–orbit coupling makes to the gap is from HSE06 made self-consistent with it.", "Coordinates of k are in the reciprocal axes of the conventional cell."], "structure": {"cell": {"a": 7.722, "b": 13.371, "c": 7.716, "beta": 109.48}, "sites": [["Ba", "2a", 0, 0, 0], ["Ba", "4g", 0, 0.3341, 0], ["Ba", "4h", 0, 0.1668, 0.5], ["Sn", "2d", 0, 0.5, 0.5], ["S", "4i", 0.2583, 0, 0.744], ["S", "8j", 0.2431, 0.3384, 0.7445]], "relaxed_in": "r²SCAN+rVV10", "starting_structure": "a calculated one from the Alexandria database"}, "values": {"band_gap_eV": 2.56, "gap_type": "indirect", "valence_top_at": "zone-boundary point k = (0, 0, 0.5)", "conduction_bottom_at": "zone-boundary point k = (0.5, 0.5, −0.5)", "least_direct_gap_eV": 2.79, "least_direct_gap_at": "near k = (0.11, 1, −0.11)", "band_gap_with_spin_orbit_eV": 2.56, "least_direct_gap_with_spin_orbit_eV": 2.79}, "ground_state": {"method": "r²SCAN+rVV10", "program": "dft", "energy_above_hull_meV_per_atom": 55, "band_gap_eV": 2.06, "band_gap_with_spin_orbit_eV": 2.06, "magnetic_order": "none"}, "run_times": {"this_property": ["HSE06 single point with band energies, 2 runs (12 atoms): 55 s (12 k-points, bands at 3 k-points) and 5.9 min (3×3×3 k-mesh, bands at 8 k-points) on 16 vCPUs.", "HSE06+SOC single point with band energies (12 atoms, 12 k-points, bands at 3 k-points): 9.9 min on 16 vCPUs (Intel Xeon).", "Together these used 4.5 vCPU-hours."]}}